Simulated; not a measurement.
{"formula": "C9H16N2O7S", "space_group": "P2_1", "property": "relaxed structure and formation energy", "method": {"name": "r²SCAN+rVV10", "program": "dft", "known_error": "On molecular and organic crystals with hydrogen in our tests, none with a Hubbard U, it put 14 formation energies 0.1 eV per atom below their measured enthalpies, and made volumes 5% too small, on average. Its competing phases and elements may have used any of our builds. Put on one zero, their energies agreed within 0.13 meV per atom in nine of ten, but about one magnetic run in fifty ended in another state."}, "notes": ["The hull is built from a list of measured and predicted phases of these elements, in the same method. Most of those were relaxed by a learned potential and then loosely by DFT, which in a few left the potential's cell as it was.", "The formation energy leaves out zero-point energy, which matters with so much hydrogen, and in our tests those of compounds rich in N–H bonds lay 0.06 to 0.19 eV per atom below their measured enthalpies.", "The cohesive energy is relative to free atoms, and not to free molecules.", "An organic compound can lie far above the hull and still keep, since its bonds change only over high barriers.", "The groups are judged by their atoms' distances, and leave out bonds to metals.", "A label such as C1 counts that element's sites, in the structure's order.", "The formation energy is relative to graphite, H₂ molecules, O₂ molecules, N₂ molecules and orthorhombic S₈.", "Our list of phases has no other structure of this formula, so none was compared.", "In a crystal of molecules, the gap in r²SCAN+rVV10 was typically 35 to 45% narrower than by G₀W₀ in our tests."], "values": {"formation_energy_eV_per_atom": -0.483, "energy_above_hull_meV_per_atom": 209, "cohesive_energy_eV_per_atom": 4.46, "band_gap_eV": 3.94, "gap_is_direct": false, "least_direct_gap_eV": 4.12, "density_g_per_cm3": 1.49, "volume_Å3_per_atom": 9.45, "magnetic_order": "none", "covalent_groups_of_non_metals_per_formula_unit": {"C9H14N2O6S": 1, "H2O": 1}, "dimensions_of_bonding": 0, "is_polar": true, "nearest_neighbours_Å": {"H–O": 0.98, "H–N": 1.03, "C–H": 1.09, "C–O": 1.21, "C–C": 1.35, "C–N": 1.37, "O–S": 1.46}, "neighbours": {"C1 and C4": "3 H at 1.09 to 1.10 Å and 1 C at 1.49 Å", "C2": "3 C (1 at 1.35 and 2 at 1.49 Å)", "C3": "1 O at 1.21 Å, 1 N at 1.37 Å (O–C–N 133°) and 1 C at 1.54 Å", "C5": "2 C at 1.35 and 1.48 Å and 1 N at 1.41 Å", "C6": "1 H at 1.09 Å, 1 N at 1.46 Å and 2 C at 1.54 and 1.55 Å", "C7": "2 O at 1.21 and 1.34 Å (123° apart) and 1 C at 1.48 Å", "C8": "1 H at 1.09 Å, 1 N at 1.46 Å, 1 C at 1.55 Å (N–C–C 87°) and 1 S at 1.80 Å", "C9": "3 H at 1.09 Å and 1 O at 1.44 Å", "H1, H2, H6, H7, H8, H9, H11, H13, H14, H15 and H16": "1 C at 1.09 to 1.10 Å", "H3": "1 N at 1.06 Å, facing 1 O at 1.61 Å (N–H···O 163°)", "H4 and H12": "1 N at 1.03 to 1.04 Å, facing 1 O at 1.76 to 1.98 Å (N–H···O 133 to 165°)", "H5": "1 O at 0.98 Å, facing 1 O at 1.71 Å (O–H···O 166°)", "H10": "1 O at 0.98 Å, facing 1 O at 1.78 Å (O–H···O 168°)", "O1": "2 H at 0.98 Å (106° apart)", "O2 and O5": "1 C at 1.21 Å", "O3, O6 and O7": "1 S at 1.46 to 1.47 Å", "O4": "2 C at 1.34 and 1.44 Å (116° apart)", "N1": "3 H (1 at 1.03, 1 at 1.04 and 1 at 1.06 Å) and 1 C at 1.46 Å", "N2": "3 C (1 at 1.37, 1 at 1.41 and 1 at 1.46 Å)", "S": "3 O (2 at 1.46 and 1 at 1.47 Å) and 1 C at 1.80 Å"}, "lowest_mixture_of_other_formulas": [{"formula": "H2O", "space_group": "R-3", "share_of_atoms": 0.3, "formation_energy_eV_per_atom": -1.067, "structure_is_from": "the Materials Project"}, {"formula": "(NH4)2CO3·H2O", "space_group": "Pnma", "share_of_atoms": 0.243, "formation_energy_eV_per_atom": -0.855, "structure_is_from": "OQMD"}, {"formula": "C", "share_of_atoms": 0.243}, {"formula": "(NH4)2SO4", "space_group": "Pna2_1", "share_of_atoms": 0.161, "formation_energy_eV_per_atom": -0.92, "structure_is_from": "the Materials Project"}, {"formula": "(NH4)2S5", "space_group": "P2_1/c", "share_of_atoms": 0.054, "formation_energy_eV_per_atom": -0.3, "structure_is_from": "the Materials Project"}], "energy_above_that_mixture_meV_per_atom": 209}, "structure": {"cell": {"a": 6.072, "b": 6.622, "c": 16.689, "beta": 99.79}, "sites": [["C", "2a", 0.0141, -0.0211, 0.4155], ["C", "2a", 0.0049, 0.6008, 0.6606], ["C", "2a", 0.0031, 1, 0.7775], ["C", "2a", 0.1517, 0.0412, 0.2838], ["C", "2a", 0.1475, 0.7574, 0.6787], ["C", "2a", 0.189, 0.0853, 0.843], ["C", "2a", 0.3, 0.8348, 0.6253], ["C", "2a", 0.336, 0.9139, 0.8167], ["C", "2a", 0.5118, 0.6251, 0.4093], ["H", "2a", 0.1097, 1.1082, 0.2237], ["H", "2a", -0.0642, 0.0485, 0.4624], ["H", "2a", 0.0084, 0.1963, 0.9268], ["H", "2a", 0.1141, 0.9584, 0.9494], ["H", "2a", 0.0461, 1.004, 0.0894], ["H", "2a", 0.1897, 0.946, 0.4385], ["H", "2a", 0.0667, 0.3324, 0.5996], ["H", "2a", 0.3211, 0.0892, 0.3104], ["H", "2a", 0.1584, 0.877, 0.2783], ["H", "2a", 0.2928, 0.9263, 0.1094], ["H", "2a", 0.2448, 0.233, 0.8251], ["H", "2a", 0.2788, 0.1586, 0.9665], ["H", "2a", 0.3499, 0.55, 0.399], ["H", "2a", 0.4154, 0.1181, 0.5267], ["H", "2a", 0.496, 0.7811, 0.3889], ["H", "2a", 0.494, 0.9567, 0.7985], ["O", "2a", 0.1456, 0.8956, 0.0781], ["O", "2a", 0.1934, 0.5324, 0.2451], ["O", "2a", 0.1628, 0.6789, 0.9131], ["O", "2a", 0.3422, 0.0318, 0.6395], ["O", "2a", 0.378, 0.7377, 0.5751], ["O", "2a", 0.4485, 0.2848, 0.0468], ["O", "2a", 0.4491, 0.5341, 0.8441], ["N", "2a", 0.1455, 0.0976, 0.9265], ["N", "2a", 0.1508, 0.8712, 0.7505], ["S", "2a", 0.381, 0.7076, 0.8881]], "relaxed_in": "r²SCAN+rVV10", "before_relaxation": {"source": "a measured one from the Crystallography Open Database", "space_group": "P2_1", "cell": {"a": 6.097, "b": 6.804, "c": 16.92, "beta": 97.66}, "sites": [["C", "2a", 0.0068, 0, 0.4144], ["C", "2a", 0.0225, 0.6065, 0.6639], ["C", "2a", 0.0388, 0.9887, 0.7814], ["C", "2a", 0.1319, 0.0422, 0.2791], ["C", "2a", 0.1694, 0.7502, 0.6822], ["C", "2a", 0.2181, 0.0597, 0.847], ["C", "2a", 0.3227, 0.8285, 0.6296], ["C", "2a", 0.3577, 0.8867, 0.822], ["C", "2a", 0.4825, 0.6124, 0.4019], ["H", "2a", 0.0381, 0.9915, 0.2242], ["H", "2a", 0.0541, 0.1038, 0.4619], ["H", "2a", 0.0587, 0.1888, 0.9321], ["H", "2a", 0.0806, 0.9483, 0.9412], ["H", "2a", 0.117, 0.9708, 0.122], ["H", "2a", 0.1348, 0.8904, 0.4141], ["H", "2a", 0.1464, 0.4295, 0.5764], ["H", "2a", 0.2345, 0.1647, 0.2666], ["H", "2a", 0.2352, 0.9244, 0.3057], ["H", "2a", 0.247, 0.7788, 0.098], ["H", "2a", 0.288, 0.2048, 0.842], ["H", "2a", 0.298, 0.089, 0.9676], ["H", "2a", 0.3243, 0.5385, 0.3936], ["H", "2a", 0.4498, 0.1081, 0.5358], ["H", "2a", 0.4609, 0.7634, 0.3828], ["H", "2a", 0.499, 0.9418, 0.796], ["O", "2a", 0.1287, 0.8733, 0.0799], ["O", "2a", 0.1511, 0.5336, 0.2408], ["O", "2a", 0.1705, 0.6622, 0.9145], ["O", "2a", 0.3702, 0.0157, 0.6444], ["O", "2a", 0.3956, 0.7357, 0.5795], ["O", "2a", 0.4507, 0.2543, 0.0458], ["O", "2a", 0.4559, 0.5181, 0.8475], ["N", "2a", 0.1593, 0.0724, 0.9284], ["N", "2a", 0.1767, 0.8538, 0.7559], ["S", "2a", 0.3876, 0.6848, 0.8898]]}}, "measured": ["The calculation began from the structure of COD 2004768 (Mandic et al., Acta Crystallographica C, 1996, doi:10.1107/S0108270195014077)."], "notes_on_the_results": {"notes": ["DFT reaches this structure both by itself and after a learned potential has taken the relaxation's first steps. No distortion of lower symmetry was looked for, except any that an order of spins or orbitals brings, so the crystal may be unstable against one.", "The strongest bonds, judged by their lengths, form separate C₉H₁₄O₆N₂S and H₂O groups, and the shortest contact between those is H–O at 1.61 Å. Between atoms other than H it is O–N at 2.64 Å.", "No moments survive from a start with parallel spins.", "The band gap is indirect, from a point near k = (0, 0.42, 0.5) to the zone-boundary point k = (0.5, 0, −0.5). The least direct gap lies at the zone-boundary point k = (0.5, 0, 0). Here k is in the reciprocal axes of the conventional cell."]}, "run_times": {"relaxation_and_ground_state": ["The learned potential PET-MAD, first guess at the structure, which DFT may not use (70 atoms): 58 s on 4 vCPUs (AMD EPYC).", "r²SCAN+rVV10 single point, 2 runs (70 atoms, 18 k-points, spin-polarised): 17 to 19 s each on 16 vCPUs (AMD EPYC).", "r²SCAN+rVV10 relaxation, 3 runs (70 atoms): from 38 s (60 k-points, 2 steps) to 71 s (12 k-points, 17 steps) on 16 vCPUs, summing to 2.6 min.", "r²SCAN+rVV10 single point with band energies, 3 runs (70 atoms, 18 k-points): from 20 s (bands at 43 k-points) to 43 s (bands at 56 k-points) on 16 vCPUs, summing to 87 s.", "Together these used 78 vCPU-minutes."]}}